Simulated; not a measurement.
{"formula": "NbVSb4", "space_group": "Cm", "property": "magnetic ground state among collinear orders", "method": {"name": "r²SCAN", "program": "dft", "known_error": "On metals of V to Ni other than oxides and halides in our tests, it told rightly whether a magnet has a net moment or is an antiferromagnet in 82 of 96, made strong magnets' net moments 14% too large on average, and gave moments to 13 of 22 that have no magnetic order. Its competing phases and elements may have used any of our builds. Put on one zero, their energies agreed within 0.13 meV per atom in nine of ten, but about one magnetic run in fifty ended in another state."}, "notes": ["The moments are spins alone, and a site's is that within a sphere whose radius is about 0.4 of its atom's shortest bond.", "The values with spin–orbit coupling rest on a further run, with no atom moved and the spins started along c. All the others leave it out.", "Plain r²SCAN's moments in the antiferromagnetic metals that we tested were about right where the measured ones are large, but 1 to 2 μB too high where those are about 2 μB or less. Plain r²SCAN also gives moments, small or large, to many metals that have no magnetic order."], "caution": "Some of these results are doubtful; see the notes after them.", "structure": {"cell": {"a": 10.166, "b": 3.645, "c": 8.241, "beta": 120.5}, "sites": [["Nb", "2a", 0, 0, 0], ["V", "2a", 0.3013, 0, 0.3797], ["Sb", "2a", 0.2962, 0, 0.7198], ["Sb", "2a", 0.5587, 0, 0.304], ["Sb", "2a", 0.7493, 0, 0.0869], ["Sb", "2a", 0.9929, 0, 0.6412]], "relaxed_in": "r²SCAN", "starting_structure": "a calculated one from the Open Quantum Materials Database"}, "values": {"magnetic_order": "antiferromagnetic", "kind_of_order_is_decided_in_this_method": false, "net_moment_μB_per_formula_unit": 0.0, "site_moments_μB": {"Nb": [0.04, -0.04], "V": [0.57, -0.57]}, "with_spin_orbit": {"sizes_of_spin_moments_μB": {"V": 0.56}}, "without_it_on_the_same_k_points": {"sizes_of_spin_moments_μB": {"V": 0.54}}, "list_of_orders": [{"order": "the ground state's order (spins opposed in all of the V–V pairs at 3.65 Å, half at 5.40 Å and half at 7.39 Å)", "energy_meV_per_magnetic_atom": -1.0}, {"order": "spins opposed in none of the V–V pairs at 3.65 Å, all at 5.40 Å and all at 7.39 Å (0.4 μB on V)", "energy_meV_per_magnetic_atom": -0.8}, {"order": "no moments", "energy_meV_per_magnetic_atom": 0}]}, "ground_state": {"method": "r²SCAN", "program": "dft", "energy_above_hull_meV_per_atom": 51}, "notes_on_the_results": {"notes": ["By their coarse meshes of k-points, the list's energies can be several meV off.", "The magnetic order is undecided, since the lowest states are too close to rank with confidence. The values are for one of them. Spins are opposed in all of the V–V pairs at 3.65 Å. The spins form alternating (1 1 −1) layers, 3.3 Å apart. Only some starts reach its moments, and DFT often gives such a metal moments that the real one lacks, so this one's may not be real.", "This is the lowest state found from nine collinear starts. The list's distances and energies, per V, are from rougher runs with fewer k-points, on the structure relaxed from parallel spins. With the full k-points, and relaxed only where that promised a gain, this state lies 1.0 meV per V below the state without moments. Relaxing this order promised next to no gain, so its structure is the one to which the parallel start relaxed."]}}